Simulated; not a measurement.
{"property": "segregation of a dopant, solute or vacancy to a planar fault", "host": "Re", "host_structure": "hcp", "fault": "I2 stacking fault on (0 0 0 1)", "guest": "Fe on a site of Re", "series": ["Guests on sites of Re at the I2 stacking fault on (0 0 0 1) in hcp Re"], "definition": "A segregation energy is that of the cell with the guest at a site, less that with it at the reference, 12.3 Å from the fault's middle. A negative one means that the fault binds the guest.", "method": "r²SCAN, with plane waves and PAW, in a fixed periodic cell of 144 sites, in which the faults lie 27 Å apart and the guest 9.6 Å from its images. The learned potential PET-MAD, which knows no charge, relaxed 15 starts, with the guest or its neighbours pushed off each site. r²SCAN relaxed every atom, from each ideal site, keeping each start's symmetry. The plane waves faded out smoothly about a cutoff of 510 eV, with Gaussian smearing of 0.2 eV, and energies are taken to zero width. It was relaxed on 4×4×1 k-points, and its energy is on 7×7×2. The DFT code's search for lower electronic states ran on each final structure, on the coarser mesh, and included magnetic ones. PBEsol and RPBE repeated the main sites as single points on r²SCAN's structures, at 390 and 390 eV. The structures were scaled by 0.997 for PBEsol and 1.009 for RPBE, which brings the pure host to that functional's own volume. There is no spin–orbit coupling, and no vibration or temperature. Neighbours are listed out to 3.34 Å, or to 1.22 times the nearest one's distance if that is more.", "known_errors": "No segregation energy has been checked directly. The changes that they imply in an intrinsic fault's energy missed their check against four measured alloys of Cu and Ag, with 5 to 10% of solute: all fell, as measured, but the median error was 75% (8 mJ/m²), and the three of Cu fell too far. Wider or longer cells, or denser k-meshes, moved the energies of ten substitutional solutes in nonmagnetic elemental metals by 0.005 eV (5%) on average, and at most by 0.02. Larger cells weren't tried in compounds. A search with three times the starts and no symmetry changed one of 13 cases drawn at random, none of them an interstitial, by over 0.01 eV. That was Ni in TiN, by 0.06, which can leave its site in several directions. A metal's expansion is an estimate, corrected by the finer mesh's stress and a guessed stiffness, and can differ by 0.05 Å from its relaxed structure's.", "doubts": ["Some of these results are doubtful; see the notes after them."], "segregation_energy_on_the_site_nearest_the_fault's_middle_eV": {"r2SCAN": -0.125, "PBEsol": 0.061, "RPBE": -0.014}, "agreement": "The methods disagree on the sign. They span 0.186, or 279% of their mean size.", "sites": [{"height_ang": -1.11, "segregation_energy_eV": {"r2SCAN": -0.125, "PBEsol": 0.061, "RPBE": -0.014}, "r2SCAN": {"without_the_guest": {"stacking": "cubic", "neighbours_ang": "3 Re at 2.731, 9 Re at 2.759", "bader_charge_e": -0.03}, "neighbours_ang": "3 Re at 2.705, 3 Re at 2.733, 6 Re at 2.745", "move_off_the_site_ang": 0.01, "bader_charge_e": 0.26, "moment_muB": 2.32, "segregation_on_the_coarser_mesh_eV": -0.13}}, {"height_ang": -3.36, "segregation_energy_eV": {"r2SCAN": -0.002, "PBEsol": 0.086, "RPBE": 0.049}, "r2SCAN": {"without_the_guest": {"stacking": "hexagonal", "neighbours_ang": "3 Re at 2.728, 9 Re at 2.759", "bader_charge_e": 0.03}, "neighbours_ang": "3 Re at 2.711, 7 Re at 2.737, 2 Re at 2.744", "move_off_the_site_ang": 0.05, "bader_charge_e": 0.28, "moment_muB": 2.39, "segregation_on_the_coarser_mesh_eV": 0.01}}, {"height_ang": -5.58, "segregation_energy_eV": {"r2SCAN": 0.01}, "r2SCAN": {"without_the_guest": {"stacking": "hexagonal", "neighbours_ang": "3 Re at 2.728, 3 Re at 2.749, 6 Re at 2.759", "bader_charge_e": 0.0}, "neighbours_ang": "2 Re at 2.712, 4 Re at 2.718, 6 Re at 2.735", "move_off_the_site_ang": 0.01, "bader_charge_e": 0.24, "moment_muB": 2.24, "segregation_on_the_coarser_mesh_eV": 0.014}}, {"height_ang": -10.04, "segregation_energy_eV": {"r2SCAN": 0.009}, "r2SCAN": {"without_the_guest": {"stacking": "hexagonal", "neighbours_ang": "3 Re at 2.735, 3 Re at 2.747, 6 Re at 2.759", "bader_charge_e": 0.0}, "neighbours_ang": "1 Re at 2.702, 2 Re at 2.713, 1 Re at 2.719, 6 Re at 2.732, 2 Re at 2.739", "move_off_the_site_ang": 0.02, "bader_charge_e": 0.24, "moment_muB": 2.28, "segregation_on_the_coarser_mesh_eV": 0.011}}, {"height_ang": -12.28, "role": "the reference", "stands_at_eV": 0.0, "r2SCAN": {"without_the_guest": {"stacking": "hexagonal", "neighbours_ang": "3 Re at 2.735, 3 Re at 2.747, 6 Re at 2.759", "bader_charge_e": 0.0}, "neighbours_ang": "1 Re at 2.701, 2 Re at 2.713, 1 Re at 2.720, 6 Re at 2.732, 2 Re at 2.738", "move_off_the_site_ang": 0.02, "bader_charge_e": 0.25, "moment_muB": 2.29}}], "change_in_the_fault's_energy_for_each_percent_of_those_sites_mJ_per_m2": {"about": "It's an estimate for dilute guests spread at random, with no segregation. One part sums the energies on the 6 atomic planes of Re nearest the fault, and is uncertain by about 1.3, from the reference alone. The other is from the clean fault's energies in the DFT code under biaxial strains of ±2%, as each per cent changes the lattice by −0.064%, taken as alike along all axes.", "r2SCAN": -5.5, "its_parts": {"from_the_sites": -5.7, "from_the_lattice": 0.2}}, "relaxation_volume_at_the_reference_from_the_cell's_pressure_r2SCAN_ang3": -2.8, "clean_fault_r2SCAN": {"energy_mJ_per_m2": 201, "expansion_along_the_normal_ang": 0.01, "volume_for_each_site_ang3": 14.71}, "perfect_crystal_r2SCAN": {"space_group": "P6_3/mmc (194)", "unstrained_cell_to_which_the_indices_refer": {"a_ang": 2.759, "b_ang": 2.759, "c_ang": 4.461, "alpha": 90.0, "beta": 90.0, "gamma": 120.0}, "bulk_modulus_at_fixed_shape_and_sites_GPa": 387}, "structures_r2SCAN": {"about": "The atoms are those nearest the guest, in Å from it, with z along the fault's normal.", "cell_ang": [[8.276, -4.778, 0.0], [0.0, 9.557, 0.0], [-1.379, -0.796, 26.776]], "at_a_height_of_-1.11_ang": ["Fe 0.000 0.000 0.000", "Re 0.001 -1.581 2.194", "Re -1.369 0.791 2.194", "Re 1.370 0.791 2.195", "Re -1.360 -0.785 -2.235", "Re 0.003 1.574 -2.235", "Re 1.365 -0.784 -2.235", "Re 1.372 -2.376 -0.021", "Re -1.372 2.376 -0.021", "Re 1.372 2.377 -0.022", "Re 2.744 0.000 -0.022", "Re -1.374 -2.376 -0.022", "Re -2.745 -0.001 -0.022", "Re -2.760 -1.594 2.207", "Re 2.762 -1.593 2.208", "Re 0.001 3.188 2.208", "Re 0.003 -3.194 -2.252", "Re -2.765 1.600 -2.252", "Re 2.771 1.600 -2.253", "Re -0.002 -0.001 -4.515", "Re -1.382 -0.798 4.447", "Re -0.003 1.591 4.454", "Re 1.377 -0.798 4.454", "Re -1.381 -3.979 2.210", "Re 1.380 -3.979 2.210", "Re -4.136 0.794 2.210", "Re -2.756 3.185 2.210", "Re 4.135 2.387 0.006", "Re 0.000 -4.775 0.005", "Re -4.135 2.387 0.005"], "at_the_reference": ["Fe 0.000 0.000 0.000", "Re 1.357 0.784 2.200", "Re -0.010 -1.584 2.203", "Re -1.377 0.783 2.203", "Re 1.353 0.781 -2.226", "Re 1.377 2.359 -0.019", "Re 2.732 0.013 -0.019", "Re 1.350 -2.375 -0.019", "Re -1.382 2.357 -0.019", "Re -0.011 -1.580 -2.229", "Re -1.374 0.781 -2.229", "Re -1.358 -2.377 -0.019", "Re -2.738 0.013 -0.019", "Re 2.754 -1.601 2.219", "Re -0.009 3.186 2.219", "Re -2.774 -1.602 2.219", "Re 2.756 -1.602 -2.247", "Re -0.010 3.188 -2.247", "Re -2.777 -1.603 -2.248", "Re -0.005 -0.003 4.470", "Re -0.005 -0.003 -4.522", "Re 1.370 -3.982 2.212", "Re -2.764 3.178 2.212", "Re 2.746 3.177 -2.239", "Re 4.124 0.790 -2.239", "Re -1.389 -3.983 2.212", "Re -4.144 0.789 2.212", "Re -0.003 4.768 -0.012", "Re 4.128 -2.387 -0.012", "Re 1.368 -3.983 -2.239"]}, "notes_on_the_results": {"doubts": ["In PBEsol the largest moments at the main sites are 0, 1.17 and 0.32 μB, unlike r²SCAN's, so its energies are of another magnetic state.", "In RPBE the largest moments at the main sites are 1.14, 1.67 and 1.46 μB, unlike r²SCAN's, so its energies are of another magnetic state."]}, "run_times": ["r²SCAN relaxation of the perfect crystal, in the DFT code (2 atoms): 23 s on 8 vCPUs (AMD EPYC).", "r²SCAN relaxation of a fault, with single points of it and of the perfect crystal, in the DFT code (12 atoms): 305 s on 16 vCPUs (AMD EPYC).", "a search of a guest's sites and forms on the learned potential PET-MAD (144 atoms): 48 s on 16 vCPUs (Intel Xeon).", "r²SCAN runs of the wide cell without a guest, in the DFT code, 2 runs (144 atoms): 109 to 672 s each on 16 vCPUs (AMD EPYC).", "r²SCAN relaxation and single point of a guest at one site, in the DFT code (144 atoms): 3,147 s on 32 vCPUs (Intel Xeon).", "r²SCAN relaxation and single point of a guest at one site, in the DFT code, 4 runs (144 atoms): 72 to 79 s each on one H100.", "PBEsol search for the perfect crystal's volume, in the DFT code (2 atoms): 11 s on 8 vCPUs (AMD EPYC).", "PBEsol single points on r²SCAN's structures, in the DFT code, 3 runs (144 atoms): 36 to 91 s each on one H100.", "RPBE search for the perfect crystal's volume, in the DFT code (2 atoms): 14 s on 8 vCPUs (AMD EPYC).", "RPBE single points on r²SCAN's structures, in the DFT code, 3 runs (144 atoms): 35 to 40 s each on one H100."]}